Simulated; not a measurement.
{"formula": "NiPt5", "space_group": "P4/mmm", "property": "surface energy and work function", "of": {"face": "(1 0 0)", "termination": "half a plane of NiPt2, with 3 Pt at 1.38 Å beneath it as cut"}, "method": {"name": "r²SCAN on a slab", "program": "dft", "known_error": "In our r²SCAN tests on four faces of Fe and Ni, work functions were 0.25 to 1.0 eV too low, and Fe's mean surface energy matched measurement; other magnets' are untested."}, "notes": ["The slab was started in the crystal's magnetic order, and no other was tried at the face.", "The surface stress is rough: in our test on one face of a metal, it went from 0.8 to 1.9 N/m with the mesh and the thickness.", "The moments are sizes, for each element's outermost atoms, however deep those lie. Each is within a sphere whose radius is about 0.4 of its atom's shortest bond, so a change in that bond at the face changes the value by that alone.", "The cut leaves half of one plane on each side, and a face that ends in a whole plane can have very different values.", "The cut breaks 40.9 Pt–Pt (2.76 to 2.82 Å), 12.6 Ni–Pt (2.60 Å) and 3.1 Ni–Ni (2.76 Å) bonds per nm², for the two new faces together.", "The slab is bare and stoichiometric. A learned potential (PET-OMat) chose its cut and starting positions, from which r²SCAN relaxed it. A reconstruction may have been missed, and no other thickness was tried.", "The values leave out spin–orbit coupling.", "The remaining notes are on the crystal's structure and ground state.", "r²SCAN can give a metal moments that are too large, or that the real one lacks, and can choose the wrong order."], "caution": "The crystal's structure or ground state is in some doubt; see the notes after the results.", "values": {"surface_energy_J_per_m2": 2.03, "work_function_eV": 5.21, "tensile_surface_stress_averaged_over_directions_N_per_m": 3.5, "outer_atoms_move_out_from_slab_middle_A": {"Ni": -0.14, "Pt": -0.4}, "moment_within_spheres_of_topmost_atoms_μB": {"Pt": 0.09, "Ni": 1.15}, "their_moment_within_spheres_in_the_crystal_μB": {"Pt": 0.32, "Ni": 1.09}}, "structure": {"cell": {"a": 2.756, "c": 11.534}, "sites": [["Ni", "1a", 0, 0, 0], ["Pt", "1d", 0.5, 0.5, 0.5], ["Pt", "2g", 0, 0, 0.326], ["Pt", "2h", 0.5, 0.5, 0.149]], "relaxed_in": "r²SCAN", "starting_structure": "a calculated one from the Alexandria database", "slab": {"atoms": 48, "thickness_A": 11.0, "surface_cell": {"a": 2.76, "b": 23.07, "gamma": 90.0}}}, "ground_state": {"method": "r²SCAN", "program": "dft", "energy_above_hull_meV_per_atom": 11, "magnetic_order": "ferromagnetic"}, "notes_on_the_results": {"notes": ["Another cut of this face gives 2.13 J/m², as the mean of its two sides.", "Another cut of this face gives 2.0 J/m².", "The remaining notes are on the crystal's structure and ground state.", "Another structure of this formula, one from Alexandria in space group Cmmm, lies 11 meV per atom below the crystal."]}, "run_times": {"this_property": ["The learned potential PET-OMat, first guess at the structure, which DFT may not use (6 atoms): 9 s on 4 vCPUs (AMD EPYC).", "The learned potential PET-OMat, screening and relaxations of candidate slabs, 3 runs (at most 96 atoms): from 35 s (1 face) to 3.9 min (14 faces) on 16 vCPUs (AMD EPYC), summing to 6.5 min.", "r²SCAN relaxation in a fixed cell, 6 runs (spin-polarised, cell with vacuum): from 14 s (6 atoms, 196 k-points, 4 steps) to 6.8 min (48 atoms, 28 k-points, 5 steps) on 16 vCPUs (AMD EPYC), summing to 15 min.", "r²SCAN single point, 8 runs (spin-polarised): from 20 s (6 atoms, 2,400 k-points) to 4.7 min (48 atoms, 60 k-points, cell with vacuum) on 16 vCPUs (AMD EPYC), summing to 15 min.", "r²SCAN single point, 2 runs (6 atoms, 400 k-points, spin-polarised, cell with vacuum): 49 s each on 4 vCPUs (AMD EPYC).", "Together these used 9.8 vCPU-hours.", "These runs were for 6 cuts of its faces together."]}}